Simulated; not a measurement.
{"formula": "Zr11Ni4Au9", "space_group": "Cmmm", "property": "magnetic ground state among collinear orders", "method": {"name": "r²SCAN", "program": "dft", "known_error": "On metals with no moment on V to Ni or in an f shell in our tests, it told rightly whether a magnet has a net moment or is an antiferromagnet in 4 of 7, gave moments to 7 of 18 that have no magnetic order, and made weak magnets' moments several times too large. Its competing phases and elements may have used any of our builds. Put on one zero, their energies agreed within 0.13 meV per atom in nine of ten, but about one magnetic run in fifty ended in another state."}, "notes": ["The moments are spins alone, and a site's is that within a sphere whose radius is about 0.4 of its atom's shortest bond.", "A label such as Zr1 counts that element's sites, in the structure's order.", "The values with spin–orbit coupling rest on a further run, with no atom moved and the spins started along c. All the others leave it out.", "r²SCAN can give a metal moments that are too large, or that the real one lacks, and can choose the wrong order."], "caution": "Some of these results are doubtful; see the notes after them.", "values": {"magnetic_order": "antiferromagnetic", "kind_of_order_is_decided_in_this_method": false, "net_moment_μB_per_formula_unit": 0.0, "site_moments_μB": {"Zr1": [0.23, -0.23], "Zr3": [0.67, -0.67], "Zr5": [0.1, -0.1]}, "with_spin_orbit": {"sizes_of_spin_moments_μB": {"Zr": {"from": 0.0, "to": 0.65}}}, "without_it_on_the_same_k_points": {"sizes_of_spin_moments_μB": {"Zr": {"from": 0.0, "to": 0.66}}}, "list_of_orders": [{"order": "the ground state's order (spins opposed in none of the Zr1–Zr1 pairs at 3.30 Å, none of the Zr3–Zr3 pairs at 6.67 Å and 1/4 at 7.44 Å)", "energy_meV_per_magnetic_atom": -2.2}, {"order": "spins opposed in none of the Zr1–Zr1 pairs at 3.30 Å, none of the Zr3–Zr3 pairs at 6.67 Å and half at 7.44 Å", "energy_meV_per_magnetic_atom": -1.8}, {"order": "parallel spins", "energy_meV_per_magnetic_atom": 0}, {"order": "spins opposed in all of the Zr1–Zr1 pairs at 3.30 Å, none of the Zr3–Zr3 pairs at 6.67 Å and half at 7.44 Å", "energy_meV_per_magnetic_atom": 47}]}, "structure": {"cell": {"a": 13.203, "b": 20.198, "c": 3.302}, "sites": [["Zr", "2a", 0, 0, 0], ["Zr", "4g", 0.3039, 0, 0], ["Zr", "4i", 0, 0.1651, 0], ["Zr", "4i", 0, 0.3704, 0], ["Zr", "8p", 0.2384, 0.169, 0], ["Ni", "8q", 0.1494, 0.4015, 0.5], ["Au", "2c", 0.5, 0, 0.5], ["Au", "8q", 0.1092, 0.268, 0.5], ["Au", "8q", 0.1467, 0.0709, 0.5]], "relaxed_in": "r²SCAN", "starting_structure": "a calculated one from the Alexandria database"}, "ground_state": {"method": "r²SCAN", "program": "dft", "energy_above_hull_meV_per_atom": 9}, "notes_on_the_results": {"notes": ["By their coarse meshes of k-points, the list's energies can be several meV off.", "The magnetic order is undecided, since the lowest states are too close to rank with confidence. One of them has a net moment of 3.1 μB per formula unit, and the values are for another. Spins are parallel out to 6.67 Å, and opposed in 1/4 of the Zr3–Zr3 pairs at 7.44 Å and in half at 8.14 Å. That leaves out the Zr atoms with smaller moments. The spins form (110) layers 3.6 to 7.4 Å apart, two up and two down.", "This is the lowest state found from 15 collinear starts. The list's distances and energies, per magnetic atom, are from rougher runs with fewer k-points, on the structure relaxed from parallel spins. With the full k-points, and relaxed only where that promised a gain, this state lies 1.6 meV per magnetic atom below parallel spins. Relaxing this order promised next to no gain, so its structure is the one to which the parallel start relaxed. The list leaves out further states, from +8.7 up. The atoms that count as magnetic here are 2/11 of the Zr."]}}